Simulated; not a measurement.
{"material": "BiScO₃/BaGeO₃ on BiScO₃(001)", "family": "junctions of perovskite oxides", "design": {"substrate": "BiScO3", "face": "001", "first": "BiScO3", "second": "BaGeO3"}, "junction": "BiScO₃/BaGeO₃ on BiScO₃(001)", "structure": "perovskite", "substrate": "BiScO₃", "face": "(001)", "method": {"program": "dft", "version": "0.2.0 for most permittivities and relaxations of superlattices", "settings": "PAW at 520 eV. Each layer is relaxed in r²SCAN as a strained bulk crystal. Its band edges are those of a dielectric-dependent hybrid, which is PBE0 with its share of exact exchange set once to the inverse of the layer's electronic permittivity in r²SCAN. r²SCAN adds the shifts from a finer k-mesh and from spin–orbit coupling. The potentials at the atoms of an r²SCAN superlattice line up the two layers, whose middles are held while the interfaces relax, and the barriers are the mean of its two interfaces'."}, "check_against_measurements": {"summary": "The barrier for holes was compared with five measured junctions (Schafranek et al., 2011; Treske et al., 2015; Baniecki et al., 2017; Kim et al., 2019; Hoffmann et al., 2026), which are too few for a verdict. Two of the five are photoemission values that their authors think 0.3 and 0.4 eV too small, and two more junctions were left out since laboratories disagree. Its mean error was 0.58 eV in a value, more than the measured values' mean size of 0.34 eV, and 0.43 eV in a change between two junctions, which beats predicting no change (0.73 eV) only through one of the five. Two barriers calculated as 1.1 eV were measured as 0.16 and 0.30 eV, and one calculated as −0.54 eV as 0.15 eV. HSE06, which hadn't been chosen beforehand, did better on the same five, with 0.37 eV in a value and 0.16 eV in a change. The barrier for electrons did worse than predicting no change, with a mean error of 1.2 eV on six junctions, whose values were derived from valence offsets and gaps, or from tunnelling fits that their authors call underestimates (Kim et al., 2017 and 2019; Cho et al., 2021). Alloys and the gaps are unchecked.", "properties": {"barrier for holes": {"bar": "missed, with too few cases, an error in a change of 0.43 eV, against a bar of 0.35 and 0.73 for predicting no change, and an error in a value of 0.58 eV, against a bar of 0.17", "least_change_taken_as_resolved": "0.75 eV"}}, "failed": {"barrier for electrons": "an error in a change of 0.83 eV, against a bar of 0.13 and 0.27 for predicting no change"}}, "warnings": "An alloy is one small ordered cell, the interfaces are undoped, and the atoms don't vibrate. Whether a layer could be grown, or would relax its strain, separate or take another structure, is untested. Each bulk layer keeps a centre of inversion, so a ferroelectric is calculated unpolarised. The superlattice's free planes can polarise. In five junctions with a titanate, barring their moves in the plane changed the r²SCAN line-up by up to 0.05 eV. Relaxed in the DFT code's r²SCAN, eleven alloys' lattice constants lay from 0.1% below to 0.8% above the interpolated ones, so an alloy's strains can be out by that much. Two B cations in equal amounts are in rock-salt order, whose gap may be far from a random alloy's. The layers share an AO plane at one interface and a BO₂ plane at the other, and the barriers are the mean of the two. Those planes leave no charge even where the cations' valences differ, so any electron gas is left out.", "definitions": "The barrier for electrons is the second layer's conduction edge less the first's, and that for holes is the first's valence edge less the second's. Of the four methods, the last is the result, and the only one that the check against measurements speaks of. The substrate only sets the lattice in the plane. Strain is positive under tension, against a lattice that in an alloy is interpolated linearly between calculated ones.", "barriers_from_the_first_layer_into_the_second_eV": {"r²SCAN": {"electrons": -2.881, "holes": 0.358}, "HSE06": {"electrons": -2.925, "holes": 0.77}, "dielectric-dependent hybrid": {"electrons": -2.871, "holes": 0.79}, "that hybrid with spin–orbit coupling": {"electrons": -2.346, "holes": 0.757}}, "calculated_alignment": "staggered (type II)", "layers": [{"material": "BiScO₃", "is_an_ordered_model_of_an_alloy": false, "strains_along_the_cell_vectors_in_the_plane_percent": [0.0, 0.0], "principal_strains_in_the_plane_percent": [0.0, 0.0], "strain_along_the_growth_percent": -0.16, "mean_bonds_A": {"Sc–O": 2.121}, "mean_B_O_B_angles_degrees": {"in the plane": 143.6, "across the plane": 142.8}, "electronic_permittivity_r2scan": 6.05, "share_of_exact_exchange": 0.165, "orbitals_of_the_edges_r2scan": {"valence": {"O 2p": 0.789, "Sc 4s": 0.006, "Sc 3d": 0.02, "Bi 6s": 0.156, "Bi 6p": 0.023}, "conduction": {"O 2s": 0.134, "O 2p": 0.118, "Sc 3s": 0.005, "Sc 4s": 0.014, "Sc 3d": 0.204, "Bi 6p": 0.523}}, "gap_eV": {"r²SCAN": 3.247, "HSE06": 3.88, "dielectric-dependent hybrid": 3.983, "that hybrid with spin–orbit coupling": 3.488}, "structure_before_relaxing_A": {"symbols": ["O", "O", "O", "O", "O", "O", "O", "O", "O", "O", "O", "O", "Sc", "Sc", "Sc", "Sc", "Bi", "Bi", "Bi", "Bi"], "cell": [[5.697, 0.0, 0.0], [0.0, 5.697, 0.0], [0.0, 0.0, 8.057]], "positions": [[1.281825, 1.566675, -0.201419], [4.130325, 1.281825, 0.201419], [1.566675, 4.415175, -0.201419], [4.415175, 4.130325, 0.201419], [0.284858, 0.0, 2.01425], [2.563642, 2.8485, 2.01425], [1.281825, 1.566675, 4.229919], [4.130325, 1.281825, 3.827081], [1.566675, 4.415175, 4.229919], [4.415175, 4.130325, 3.827081], [-0.284858, 0.0, 6.04275], [3.133358, 2.8485, 6.04275], [0.0, 0.0, 0.0], [2.8485, 2.8485, 0.0], [0.0, 0.0, 4.0285], [2.8485, 2.8485, 4.0285], [2.8485, 0.0, 2.01425], [0.0, 2.8485, 2.01425], [2.8485, 0.0, 6.04275], [0.0, 2.8485, 6.04275]]}, "structure_after_relaxing_A": {"symbols": ["O", "O", "O", "O", "O", "O", "O", "O", "O", "O", "O", "O", "Sc", "Sc", "Sc", "Sc", "Bi", "Bi", "Bi", "Bi"], "cell": [[5.697, 0.0, 0.0], [0.0, 5.697, 0.0], [0.0, 0.0, 8.04404]], "positions": [[1.068985, 1.7568, 7.595729], [3.917485, 1.0917, 0.448311], [1.779515, 4.6053, 7.595729], [4.628015, 3.9402, 0.448311], [0.65418, 0.176827, 2.01101], [2.19432, 3.025327, 2.01101], [1.068985, 1.7568, 4.470331], [3.917485, 1.0917, 3.573709], [1.779515, 4.6053, 4.470331], [4.628015, 3.9402, 3.573709], [5.04282, -0.176827, 6.03303], [3.50268, 2.671673, 6.03303], [0.0, -0.0, -0.0], [2.8485, 2.8485, -0.0], [0.0, -0.0, 4.02202], [2.8485, 2.8485, 4.02202], [2.891847, -0.20082, 2.01101], [-0.043347, 2.64768, 2.01101], [2.805153, 0.20082, 6.03303], [0.043347, 3.04932, 6.03303]]}}, {"material": "BaGeO₃", "is_an_ordered_model_of_an_alloy": false, "strains_along_the_cell_vectors_in_the_plane_percent": [2.82, 2.82], "principal_strains_in_the_plane_percent": [2.82, 2.82], "strain_along_the_growth_percent": -1.4, "mean_bonds_A": {"Ge–O": 1.987}, "mean_B_O_B_angles_degrees": {"in the plane": 180.0, "across the plane": 180.0}, "electronic_permittivity_r2scan": 5.15, "share_of_exact_exchange": 0.194, "orbitals_of_the_edges_r2scan": {"valence": {"O 2p": 0.999}, "conduction": {"O 2s": 0.181, "O 2p": 0.272, "Ge 4s": 0.514, "Ba 6s": 0.026}}, "gap_eV": {"r²SCAN": 0.724, "HSE06": 1.725, "dielectric-dependent hybrid": 1.902, "that hybrid with spin–orbit coupling": 1.899}, "structure_before_relaxing_A": {"symbols": ["O", "O", "O", "O", "O", "O", "O", "O", "O", "O", "O", "O", "Ge", "Ge", "Ge", "Ge", "Ba", "Ba", "Ba", "Ba"], "cell": [[5.697, 0.0, 0.0], [0.0, 5.697, 0.0], [0.0, 0.0, 7.706543]], "positions": [[1.281825, 1.566675, -0.192667], [4.130325, 1.281825, 0.192667], [1.566675, 4.415175, -0.192667], [4.415175, 4.130325, 0.192667], [0.284844, 0.0, 1.926636], [2.563656, 2.8485, 1.926636], [1.566675, 1.281825, 4.045939], [4.415175, 1.566675, 3.660604], [1.281825, 4.130325, 4.045939], [4.130325, 4.415175, 3.660604], [-0.284844, 0.0, 5.779907], [3.133344, 2.8485, 5.779907], [0.0, 0.0, 0.0], [2.8485, 2.8485, 0.0], [0.0, 0.0, 3.853271], [2.8485, 2.8485, 3.853271], [2.8485, 0.0, 1.926636], [0.0, 2.8485, 1.926636], [2.8485, 0.0, 5.779907], [0.0, 2.8485, 5.779907]]}, "structure_after_relaxing_A": {"symbols": ["O", "O", "O", "O", "O", "O", "O", "O", "O", "O", "O", "O", "Ge", "Ge", "Ge", "Ge", "Ba", "Ba", "Ba", "Ba"], "cell": [[5.697, 0.0, 0.0], [0.0, 5.697, 0.0], [0.0, -3e-05, 7.726311]], "positions": [[1.295926, 1.295967, 7.726362], [4.144426, 1.552503, -5e-05], [1.552574, 4.144467, 7.726362], [4.401074, 4.401003, -5e-05], [-6.7e-05, -8e-06, 1.931578], [2.848567, 2.848492, 1.931578], [1.552574, 1.552488, 3.863105], [4.401074, 1.295982, 3.863206], [1.295926, 4.400988, 3.863105], [4.144426, 4.144482, 3.863206], [5.697067, -2.3e-05, 5.794734], [2.848433, 2.848477, 5.794734], [0.0, 0.0, -0.0], [2.8485, 2.8485, -0.0], [0.0, -1.5e-05, 3.863156], [2.8485, 2.848485, 3.863156], [2.848519, -8e-06, 1.931578], [-1.9e-05, 2.848492, 1.931578], [2.848481, -2.3e-05, 5.794734], [1.9e-05, 2.848477, 5.794734]]}}], "superlattice": {"thicknesses_A": {"BaGeO₃": 21.2, "BiScO₃": 26.1}, "atoms_held": [1, 3, 6, 8, 11, 14, 17, 20, 23, 26, 29, 31, 34, 36, 39, 42, 45, 48, 51, 53, 56, 59, 63, 66, 70, 73, 76, 79, 82, 85, 89, 92, 95, 98, 102, 105, 108, 111, 115, 118], "structure_before_relaxing_A": {"symbols": ["O", "O", "O", "O", "O", "O", "O", "O", "O", "O", "O", "O", "O", "O", "O", "O", "O", "O", "O", "O", "O", "O", "O", "O", "O", "O", "O", "O", "O", "O", "O", "O", "O", "Ge", "Ge", "Ge", "Ge", "Ge", "Ge", "Ge", "Ge", "Ge", "Ge", "Ge", "Ba", "Ba", "Ba", "Ba", "Ba", "Ba", "Ba", "Ba", "Ba", "Ba", "Ba", "O", "O", "O", "O", "O", "O", "O", "O", "O", "O", "O", "O", "O", "O", "O", "O", "O", "O", "O", "O", "O", "O", "O", "O", "O", "O", "O", "O", "O", "O", "O", "O", "O", "O", "O", "O", "O", "O", "O", "Sc", "Sc", "Sc", "Sc", "Sc", "Sc", "Sc", "Sc", "Sc", "Sc", "Sc", "Sc", "Sc", "Bi", "Bi", "Bi", "Bi", "Bi", "Bi", "Bi", "Bi", "Bi", "Bi", "Bi", "Bi", "Bi"], "cell": [[5.697, 0.0, 0.0], [0.0, 5.697, 0.0], [0.0, -8.2e-05, 47.390485]], "positions": [[1.295926, 1.295997, 5.1e-05], [1.295926, 1.295967, 7.726362], [1.295926, 1.295937, 15.452673], [4.144426, 1.552473, 7.726261], [4.144426, 1.552443, 15.452572], [1.552574, 4.144497, 5.1e-05], [1.552574, 4.144467, 7.726362], [1.552574, 4.144437, 15.452673], [4.401074, 4.400973, 7.726261], [4.401074, 4.400943, 15.452572], [5.696933, 5.696992, 1.931578], [5.696933, 5.696962, 9.657889], [5.696933, 5.696932, 17.3842], [2.848567, 2.848492, 1.931578], [2.848567, 2.848462, 9.657889], [2.848567, 2.848432, 17.3842], [1.552574, 1.552488, 3.863105], [1.552574, 1.552458, 11.589416], [1.552574, 1.552428, 19.315727], [4.401074, 1.295982, 3.863206], [4.401074, 1.295952, 11.589517], [4.401074, 1.295922, 19.315828], [1.295926, 4.400988, 3.863105], [1.295926, 4.400958, 11.589416], [1.295926, 4.400928, 19.315727], [4.144426, 4.144482, 3.863206], [4.144426, 4.144452, 11.589517], [4.144426, 4.144422, 19.315828], [6.7e-05, 5.696977, 5.794734], [6.7e-05, 5.696947, 13.521045], [2.848433, 2.848477, 5.794734], [2.848433, 2.848447, 13.521045], [2.848433, 2.848417, 21.247356], [0.0, 0.0, -0.0], [0.0, 5.69697, 7.726311], [0.0, 5.69694, 15.452622], [2.8485, 2.84847, 7.726311], [2.8485, 2.84844, 15.452622], [0.0, 5.696985, 3.863156], [0.0, 5.696955, 11.589467], [0.0, 5.696925, 19.315778], [2.8485, 2.848485, 3.863156], [2.8485, 2.848455, 11.589467], [2.8485, 2.848425, 19.315778], [2.848519, 5.696992, 1.931578], [2.848519, 5.696962, 9.657889], [2.848519, 5.696932, 17.3842], [5.696981, 2.848492, 1.931578], [5.696981, 2.848462, 9.657889], [5.696981, 2.848432, 17.3842], [2.848481, 5.696977, 5.794734], [2.848481, 5.696947, 13.521045], [1.9e-05, 2.848477, 5.794734], [1.9e-05, 2.848447, 13.521045], [1.9e-05, 2.848417, 21.247356], [1.068985, 1.756717, 22.810054], [1.068985, 1.756718, 30.854094], [1.068985, 1.756717, 38.898134], [3.917485, 1.091618, 23.706676], [3.917485, 1.091618, 31.750716], [3.917485, 1.091618, 39.794756], [3.917485, 1.0917, 0.448311], [1.779515, 4.605217, 22.810054], [1.779515, 4.605217, 30.854094], [1.779515, 4.605217, 38.898134], [4.628015, 3.940118, 23.706676], [4.628015, 3.940117, 31.750716], [4.628015, 3.940117, 39.794756], [4.628015, 3.9402, 0.448311], [0.65418, 0.176745, 25.269375], [0.65418, 0.176745, 33.313415], [0.65418, 0.176745, 41.357455], [2.19432, 3.025244, 25.269375], [2.19432, 3.025244, 33.313415], [2.19432, 3.025244, 41.357455], [1.068985, 1.756718, 27.728696], [1.068985, 1.756717, 35.772736], [1.068985, 1.756718, 43.816776], [3.917485, 1.091618, 26.832074], [3.917485, 1.091618, 34.876114], [3.917485, 1.091618, 42.920154], [1.779515, 4.605217, 27.728696], [1.779515, 4.605217, 35.772736], [1.779515, 4.605217, 43.816776], [4.628015, 3.940117, 26.832074], [4.628015, 3.940117, 34.876114], [4.628015, 3.940118, 42.920154], [5.04282, 5.52009, 21.247355], [5.04282, 5.520091, 29.291395], [5.04282, 5.520091, 37.335435], [5.04282, 5.520091, 45.379475], [3.50268, 2.67159, 29.291395], [3.50268, 2.67159, 37.335435], [3.50268, 2.67159, 45.379475], [0.0, 5.696918, 23.258365], [0.0, 5.696918, 31.302405], [0.0, 5.696918, 39.346445], [2.8485, 2.848417, 23.258365], [2.8485, 2.848418, 31.302405], [2.8485, 2.848417, 39.346445], [2.8485, 2.8485, 0.0], [0.0, 5.696918, 27.280385], [0.0, 5.696918, 35.324425], [0.0, 5.696918, 43.368465], [2.8485, 2.848417, 27.280385], [2.8485, 2.848418, 35.324425], [2.8485, 2.848418, 43.368465], [2.891847, 5.496098, 25.269375], [2.891847, 5.496098, 33.313415], [2.891847, 5.496098, 41.357455], [5.653653, 2.647597, 25.269375], [5.653653, 2.647598, 33.313415], [5.653653, 2.647598, 41.357455], [2.805153, 0.200738, 21.247355], [2.805153, 0.200738, 29.291395], [2.805153, 0.200738, 37.335435], [2.805153, 0.200738, 45.379475], [0.043347, 3.049238, 29.291395], [0.043347, 3.049238, 37.335435], [0.043347, 3.049238, 45.379475]]}, "structure_after_relaxing_A": {"symbols": ["O", "O", "O", "O", "O", "O", "O", "O", "O", "O", "O", "O", "O", "O", "O", "O", "O", "O", "O", "O", "O", "O", "O", "O", "O", "O", "O", "O", "O", "O", "O", "O", "O", "Ge", "Ge", "Ge", "Ge", "Ge", "Ge", "Ge", "Ge", "Ge", "Ge", "Ge", "Ba", "Ba", "Ba", "Ba", "Ba", "Ba", "Ba", "Ba", "Ba", "Ba", "Ba", "O", "O", "O", "O", "O", "O", "O", "O", "O", "O", "O", "O", "O", "O", "O", "O", "O", "O", "O", "O", "O", "O", "O", "O", "O", "O", "O", "O", "O", "O", "O", "O", "O", "O", "O", "O", "O", "O", "O", "Sc", "Sc", "Sc", "Sc", "Sc", "Sc", "Sc", "Sc", "Sc", "Sc", "Sc", "Sc", "Sc", "Bi", "Bi", "Bi", "Bi", "Bi", "Bi", "Bi", "Bi", "Bi", "Bi", "Bi", "Bi", "Bi"], "cell": [[5.697, 0.0, 0.0], [0.0, 5.697, 0.0], [0.0, -8.2e-05, 47.390485]], "positions": [[1.409328, 1.312526, -0.228135], [1.295926, 1.295967, 7.726362], [1.245389, 1.22998, 15.461568], [4.144426, 1.552473, 7.726261], [4.170351, 1.501628, 15.443705], [1.382601, 4.317655, -0.06126], [1.552574, 4.144467, 7.726362], [1.617556, 4.078645, 15.470011], [4.401074, 4.400973, 7.726261], [4.393147, 4.345268, 15.443604], [5.814967, 5.706979, 1.939632], [5.696933, 5.696962, 9.657889], [5.623245, 5.695907, 17.372729], [2.776331, 2.790846, 2.055057], [2.848567, 2.848462, 9.657889], [2.945957, 2.845309, 17.390366], [1.519194, 1.461105, 3.914518], [1.552574, 1.552458, 11.589416], [1.646919, 1.638566, 19.380425], [4.451756, 1.228072, 3.867411], [4.401074, 1.295952, 11.589517], [4.425053, 1.417042, 19.247365], [1.341101, 4.342523, 3.886192], [1.295926, 4.400958, 11.589416], [1.282567, 4.563014, 19.380058], [4.128083, 4.104911, 3.876844], [4.144426, 4.144452, 11.589517], [4.198423, 4.250015, 19.218742], [0.04062, 5.665181, 5.817988], [6.7e-05, 5.696947, 13.521045], [2.817737, 2.82206, 5.796697], [2.848433, 2.848447, 13.521045], [3.073847, 2.949793, 21.140881], [0.027045, -0.002322, -0.008743], [0.0, 5.69697, 7.726311], [-0.147635, 5.821882, 15.451606], [2.8485, 2.84847, 7.726311], [3.011708, 2.975447, 15.462603], [0.157124, 5.811412, 3.885606], [0.0, 5.696955, 11.589467], [-0.251736, 5.576322, 19.282261], [2.733331, 2.96084, 3.895661], [2.8485, 2.848455, 11.589467], [3.088638, 2.718731, 19.330828], [2.940543, 5.709534, 1.935034], [2.848519, 5.696962, 9.657889], [2.722519, 5.710138, 17.38203], [5.651073, 2.855984, 2.011031], [5.696981, 2.848462, 9.657889], [5.856027, 2.85216, 17.382127], [2.907814, 5.707229, 5.806878], [2.848481, 5.696947, 13.521045], [-0.0423, 2.859766, 5.812558], [1.9e-05, 2.848447, 13.521045], [0.044613, 2.881155, 21.251044], [1.405282, 1.44525, 22.915885], [1.068985, 1.756718, 30.854094], [1.078762, 1.759578, 38.894847], [4.142052, 1.23394, 23.740307], [3.917485, 1.091618, 31.750716], [3.997046, 1.165208, 39.817819], [4.485804, 1.398106, -0.075571], [1.682101, 4.481916, 22.949455], [1.779515, 4.605217, 30.854094], [1.790511, 4.61941, 38.898796], [4.579958, 3.983427, 23.729672], [4.628015, 3.940117, 31.750716], [4.64175, 3.938409, 39.767875], [4.446708, 4.271214, 0.001731], [0.630874, 0.127728, 25.334719], [0.65418, 0.176745, 33.313415], [0.60398, 0.179521, 41.337158], [2.226058, 3.086889, 25.286762], [2.19432, 3.025244, 33.313415], [2.187566, 3.035171, 41.317121], [1.044623, 1.763985, 27.736915], [1.068985, 1.756717, 35.772736], [1.225931, 1.593878, 43.896468], [3.909698, 1.095221, 26.838044], [3.917485, 1.091618, 34.876114], [3.934042, 1.075798, 42.997822], [1.777804, 4.616143, 27.723339], [1.779515, 4.605217, 35.772736], [1.825222, 4.646055, 43.47969], [4.589165, 3.94588, 26.834433], [4.628015, 3.940117, 34.876114], [4.597624, 3.918062, 42.922208], [5.675628, 5.76505, 21.136095], [5.029843, 5.513305, 29.305555], [5.04282, 5.520091, 37.335435], [5.757549, 5.425439, 45.44233], [3.49791, 2.676267, 29.299442], [3.50268, 2.67159, 37.335435], [3.249909, 2.852221, 45.355933], [-0.005675, 5.673632, 23.378408], [0.0, 5.696918, 31.302405], [-0.023716, 5.711131, 39.32981], [2.85888, 2.799618, 23.256066], [2.8485, 2.848418, 31.302405], [2.850138, 2.836832, 39.328171], [2.781008, 2.872945, -0.006573], [-0.030648, 5.706134, 27.302351], [0.0, 5.696918, 35.324425], [-0.067638, 5.646098, 43.299316], [2.823057, 2.837165, 27.285335], [2.8485, 2.848418, 35.324425], [2.810451, 2.822528, 43.32946], [2.838413, 5.447965, 25.239089], [2.891847, 5.496098, 33.313415], [2.783661, 5.41923, 41.422104], [5.587491, 2.666659, 25.301525], [5.653653, 2.647598, 33.313415], [5.582824, 2.632069, 41.279128], [2.262591, 0.034298, 21.228243], [2.794041, 0.197432, 29.286883], [2.805153, 0.200738, 37.335435], [2.340339, 0.23582, 45.20807], [0.03037, 3.050111, 29.308036], [0.043347, 3.049238, 37.335435], [-0.296826, 3.022951, 45.715598]]}}, "run_times": ["r²SCAN relaxation of a strained layer in the DFT code, 4 runs (20 atoms): 30 to 54 s each on 16 vCPUs (AMD EPYC, Intel Xeon).", "r²SCAN bands and permittivity of a strained layer in the DFT code, 2 runs (20 atoms): 54 to 56 s each on 16 vCPUs (AMD EPYC).", "r²SCAN, HSE06, dielectric-dependent hybrid and spin–orbit levels of a strained layer in the DFT code, 2 runs (20 atoms): 314 to 326 s each on 16 vCPUs (Intel Xeon).", "r²SCAN relaxation of the superlattice (120 atoms): 339 s on 16 vCPUs (AMD EPYC)."]}